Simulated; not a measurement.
{"formula": "Fe2Sc2O7", "space_group": "Fd-3m", "property": "orbital make-up of the electronic states", "method": {"name": "r²SCAN+U (U = 2.5 eV on Fe), with Löwdin's projections of the states", "program": "our DFT code", "known_error": "In our tests on eleven compounds of Cr to Ni, VASP's U, which acts on other orbitals than our DFT code's, gave the d states 1 to 9 points more of the valence edge, in one made the lowest empty state another band's, and moved the d states' centre up by up to 0.4 eV and the anion's p down by up to 0.6 in the five where those were compared, while another choice of orbitals often changes a share by 10 to 60% of itself."}, "notes": ["Our DFT code projects the states on free atoms' orbitals, made orthogonal by Löwdin's method, and our own script averages over energy, so counts and shares are approximate.", "A shell's centre is the mean energy of the middle 80% of its filled states, over all its element's atoms, and its marks are the means around their 10% and 90% points. Its count includes its share of the bonds, so a formally empty shell has one too.", "What a shell has below the lowest energy that is counted, as in the 2s bands of N, O and F, is left out, so its count can be short.", "Energies are from the Fermi level, and states are counted down to −12 eV. A shell may have gaps between its marks, so its centre is a mean and needn't be a level. Weight in a distant band can pull a mark far out, and the centre too.", "The U lowers the filled states of the shell that it acts on and raises the empty ones, so these figures depend on its size.", "Densities of states are of both spins, and are converged to about 5%, except beside narrow peaks and in dips. Those at the Fermi level are averaged over about 0.1 eV, so beside a steep edge they take in its tail.", "The rest of the states lies in shells that aren't named, such as most elements' outer s, or in no orbital, as between the atoms. Most metals' empty p shells aren't projected on, so their neighbours' counts and shares take in part of that weight.", "The d shell of Sc is wide enough to take in part of the neighbours' states, so its weight in the filled states and at the Fermi level can be too high.", "The remaining notes are on the crystal's structure and ground state.", "r²SCAN+U can choose the wrong magnetic order, or give one to a crystal that really has none."], "caution": "The crystal's structure or ground state is in some doubt; see the notes after the results.", "values": {"filled_shells": {"Fe 3d": {"electrons_per_atom": 5.6, "centre_eV": -6.37, "lower_mark_eV": -7.9, "upper_mark_eV": -2.7}, "Sc 3d": {"electrons_per_atom": 1.1, "centre_eV": -3.61, "lower_mark_eV": -5.6, "upper_mark_eV": -1.7}, "O 2p": {"electrons_per_atom": 5.0, "centre_eV": -3.42, "lower_mark_eV": -6.1, "upper_mark_eV": -1.5}}, "states_at_the_fermi_level_per_eV_per_atom": 0.17, "mean_states_per_eV_per_atom_in_ranges_from_the_fermi_level": {"−1.5 to 0 eV": 0.24, "−0.3 to 0 eV": 0.18, "0 to 0.3 eV": 0.1, "0 to 1.5 eV": 0.13}, "shares_at_the_fermi_level_percent": {"O 2p": 73, "Fe 3d": 21, "Sc 3d": 2, "the rest": 4}, "states_at_the_fermi_level_per_eV_per_atom_of_its_element": {"Fe 3d": 0.19, "Sc 3d": 0.019, "O 2p": 0.19}}, "structure": {"origin_choice": 2, "cell": {"a": 9.692}, "sites": [["Fe", "16c", 0, 0, 0], ["Sc", "16d", 0.5, 0.5, 0.5], ["O", "8b", 0.375, 0.375, 0.375], ["O", "48f", 0.3383, 0.125, 0.125]], "relaxed_in": "r²SCAN+U (U = 2.5 eV on Fe)", "starting_structure": "a guess, made by putting other elements into another crystal's structure, and relaxing or resizing it with learned potentials"}, "ground_state": {"method": "r²SCAN+U", "program": "our DFT code", "energy_above_hull_meV_per_atom": 96, "magnetic_order": "ferromagnetic"}, "notes_on_the_results": {"notes": ["Within 1.5 eV of the Fermi level the density of states, per eV and atom and averaged over about 0.1 eV, is highest (0.43) at −1.25 eV. It stays above half of that from −1.48 to −0.98 eV. Within 1.5 eV of the Fermi level it is lowest (0.060) at +0.25 eV.", "The remaining notes are on the crystal's structure and ground state.", "The Fe ions lie on a symmetry axis and, by a rough count from the net moment, may have their d level partly filled, and no run started from a Jahn–Teller distortion that alternates from ion to ion. So r²SCAN+U could have missed a gap that needs such a distortion, or an order of the orbitals or charges.", "The electrons with a U may settle in several states, and this is the lowest that a search found in this cell.", "The crystal comes out as a metal with its U, which suits insulators: a U favours moments, and an order of charges or orbitals that would open a gap can be missed."]}, "run_times": {"this_property": ["Our DFT code, r²SCAN+U single point with density of states (22 atoms, 7×7×7 k-mesh, 12×12×12 k-mesh for the density of states, spin-polarised): 37 s on 16 vCPUs (AMD EPYC)."]}}